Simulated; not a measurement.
{"formula": "BaSe2F10", "space_group": "C2/c", "property": "electronic permittivity and Born charges", "method": {"name": "HSE06 perturbation theory, with the ions held, on the structure from r²SCAN+rVV10", "program": "dft", "known_error": "In our tests of HSE06 on 19 crystals without moments, the electronic permittivity was typically 2% from the measured one, and at worst 35% too low."}, "notes": ["The indices and the reflectance, at normal incidence, hold well below the gap and above the vibrations, and the polarisability is by Clausius and Mossotti's relation. A single permittivity is a mean over directions, and the single index and the reflectance follow from the mean electronic permittivity. The principal indices are listed lowest first, and the birefringence is their spread.", "Tensors have x along a and y in the plane of a and b, and a Born tensor is that of the atom at its site's listed position, with a row for each direction of the field. An element's sites are numbered in the structure's order.", "The structure's stability wasn't tested in HSE06.", "The remaining notes are on the crystal's structure and ground state.", "The gap of a halide in r²SCAN+rVV10 is typically 25 to 35% too narrow, by our tests."], "structure": {"cell": {"a": 16.616, "b": 4.703, "c": 10.054, "beta": 112.97}, "sites": [["Ba", "4e", 0, 0.0431, 0.25], ["Se", "8f", 0.1563, 0.4237, 0.5705], ["F", "8f", 0.058, 0.2469, 0.5496], ["F", "8f", 0.0783, 0.4422, 0.8786], ["F", "8f", 0.112, 0.2989, 0.1521], ["F", "8f", 0.1699, 0.0979, 0.4744], ["F", "8f", 0.1985, 0.2433, 0.7399]], "relaxed_in": "r²SCAN+rVV10", "starting_structure": "a guess, made by putting other elements into another crystal's structure, and relaxing or resizing it with learned potentials"}, "values": {"electronic_permittivity": 2.45, "refractive_index": 1.57, "principal_refractive_indices": [1.513, 1.572, 1.613], "birefringence": 0.1, "reflectance_below_the_gap": 0.049, "electronic_polarisability_Å3_per_formula_unit": 14.1, "electronic_permittivity_tensor": [[2.29, 0, 0.04], [0, 2.47, 0], [0.04, 0, 2.6]], "born_charges_e": [{"site": "Ba", "mean": 2.82, "tensor": [[2.61, 0, -0.07], [0, 2.96, 0], [0.07, 0, 2.89]]}, {"site": "Se", "mean": 4.13, "tensor": [[3.27, -0.94, 0.14], [-0.73, 4.26, 0.02], [-0.09, 0.16, 4.87]]}, {"site": "F1", "mean": -0.92, "tensor": [[-1.23, -0.4, -0.01], [-0.4, -0.8, 0], [-0.03, -0.07, -0.72]]}, {"site": "F2", "mean": -1.31, "tensor": [[-0.73, -0.15, -0.43], [-0.2, -1.13, -0.61], [-0.61, -0.48, -2.07]]}, {"site": "F3", "mean": -1.16, "tensor": [[-1.28, -0.69, 0.44], [-0.95, -1.38, 0.57], [0.57, 0.5, -0.81]]}, {"site": "F4", "mean": -1.13, "tensor": [[-0.85, 0.51, 0.24], [0.24, -1.56, -0.6], [0.09, -0.69, -0.98]]}, {"site": "F5", "mean": -1.03, "tensor": [[-0.48, 0.19, -0.35], [-0.05, -0.86, 0.68], [0.03, 0.8, -1.73]]}]}, "ground_state": {"method": "r²SCAN+rVV10", "program": "dft", "energy_above_hull_meV_per_atom": 0, "magnetic_order": "none"}, "notes_on_the_results": {"notes": ["Light that passes straight through the layers has indices of 1.572 and 1.586, which differ by 0.014."]}, "run_times": {"this_property": ["HSE06 single point (26 atoms, 9 k-points): 17 s on 16 vCPUs (Intel Xeon).", "HSE06 DFPT permittivity and Born charges with their ground state (26 atoms, 9 k-points, further k-points of its own for the field's response): 3.2 min on 16 vCPUs (Intel Xeon).", "Together these used 57 vCPU-minutes."]}}